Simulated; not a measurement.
{"property": "adsorption energy", "adsorbate": "SiMe3(OH)", "adsorbate_name": "hydroxytrimethylsilane", "adsorbate_formula": "C3H10OSi", "surface": "bare NiAl(110)", "series": ["Adsorption of trimethylsilyl compounds, Me3SiX, on bare NiAl(110), changing the group X", "Adsorption of SiMe3(OH) on bare silicides and aluminides, changing the compound"], "definition": "The energy of the slab with one adsorbate, less those of the relaxed clean slab and the free adsorbate, so that a negative one means binding. It has no zero-point, thermal or spin–orbit term.", "method": "Plane-wave PAW DFT, with a dipole correction and Gaussian smearing of 0.2 eV, extrapolated to none. r²SCAN+rVV10 relaxed the slabs at a cutoff of 570 eV with a shifted 2×2 mesh, and their energies are single points with a Γ-centred 3×3 mesh. rev-vdW-DF2 and vdW-DF2 each relaxed the lowest structure and its references again, with no search of its own (so a looser form may be lower in it) and with the slab scaled to its own lattice, at 510 eV (570 for vdW-DF2). The free adsorbate is in a box, at Γ with 0.01 eV of smearing, relaxed from a conformer that the learned potential OrbMol chose. The DFT code's cutoffs are the middle of a smooth edge, and its single points have its search for lower electronic states. The slab's runs have no spin.", "slab": "The slab was cut from the bulk crystal, with 4 atomic layers. The lowest 2 are held at the bulk's places. Its cell has 32 Ni and 32 Al, and one adsorbate on one side, which is 1.08 per nm².", "search": "The learned potential PET-MAD with D3 and another learned potential proposed poses from 240 starts and 48 further moves. DFT took a few steps in 10 trials, and went on to relax 4. The search was for the whole molecule, and didn't look for its reactions, whose products may lie much lower. Starts were put in contact, so a barrier may lie between the gas and a structure here.", "known_errors": "Against 16 measured energies of NH₃ and small organic molecules on Cu, Ag, Au and Pt, r²SCAN+rVV10 failed our check. It missed them by 0.22 eV on average (31% of their mean), always binding too strongly, and changes between like cases by 0.22 eV (42%). The other methods' errors in the energies were 11% in rev-vdW-DF2, 34% in vdW-DF2 and 55% in RPBE (4 cases). None of those adsorbates had Si. Against the RPA on its own structures, on Cu, Ru, Mo and TiN, r²SCAN+rVV10 bound molecules more strongly by 0.42 eV on average (44%, in 38 cases), and atoms and radicals by 0.45 eV (12%, in 17). rev-vdW-DF2 did so by 21% and 13%. In 70 random cases, two searches that were at least as thorough as this one differed by over 0.05 eV in five (by up to 1.2 eV, or about 50%), and in a sixth only one of them found a minimum with the molecule whole. So a lower structure is missed in a few per cent or more. In 25 cases, 1.3 to 2 times the area moved the energy by 0.02 eV on average (1%), and 0.19 at most. On ten metallic faces two more held layers moved CO's and O's energies by 0.06 eV on average (2%), and by 0.13 at most.", "adsorption_energy_eV": {"r²SCAN+rVV10": -0.96, "rev-vdW-DF2": -0.87, "vdW-DF2": -0.66}, "agreement": "The 3 functionals agree on the sign. They span 0.30 eV, or 31% of r²SCAN+rVV10's value.", "log10_of_the_desorption_rate_per_s": {"about": "Only an estimate, which takes the binding energy for the barrier. Its prefactor of 1e16 per second is assumed, and could be off by two or three powers of ten. Each 0.1 eV of error in the energy is about another, and r²SCAN+rVV10 mostly binds too strongly, so the true rate is probably higher, and may lie outside the range. A reaction may come first.", "150 °C": {"r²SCAN+rVV10": 5, "range_over_the_functionals": [5, 8]}, "300 °C": {"r²SCAN+rVV10": 8, "range_over_the_functionals": [8, 10]}}, "in_r²SCAN+rVV10": {"geometry": {"about": "A bond here is a distance within 0.4 Å of the sum of two covalent radii, or 0.3 Å with H.", "binding": "Its O is bonded to 1 Al of the surface.", "bonds_to_the_surface": {"adsorbate O (which had bonds to 1 H and 1 Si) to surface Al": {"ang": [1.97], "bond_index_ICOBI": [0.34]}}, "height_of_its_lowest_O_over_the_outermost_Al_and_Ni_ang": 2.22, "its_most_changed_bonds_free_and_adsorbed_ang": {"Si–O": [[1.657, 1.722]], "Si–C": [[1.867, 1.85], [1.867, 1.85], [1.858, 1.859]], "O–H": [[0.958, 0.973]]}, "angles_free_and_adsorbed_deg": {"at its bonded O": [[117.7], [116.4]]}, "largest_move_in_the_slab_but_for_H_ang": {"Al": 0.18}, "shortest_distance_to_its_periodic_images_ang": 5.55}, "parts_of_the_energy_eV": {"straining_the_slab": 0.08, "straining_the_adsorbate": 0.11, "between_its_periodic_images_without_the_slab": 0.0, "joining_the_two_in_those_shapes": -1.15}, "rVV10's_term_within_the_whole_eV": -0.35, "bader_charges_e": {"net_on_the_adsorbate's_atoms": -0.12, "at_its_closest_bonds_before_and_after": {"adsorbate O (which had bonds to 1 H and 1 Si)": [-1.43, -1.55], "surface Al": [1.51, 1.85]}}, "dipole_of_the_free_adsorbate_debye": 1.27, "work_function_clean_and_covered_eV": [4.87, 3.57], "structure": {"about": "In Å, from the slab's nearest atom, with z along the outward normal.", "cell_ang": [[11.43, 0.0, 0.0], [-5.715, 8.082, 0.0], [0.0, 0.0, 27.0]], "adsorbate": ["Si 0.01 0.53 3.44", "C -0.01 -0.81 4.72", "H 0.00 -0.39 5.72", "H 0.87 -1.46 4.63", "H -0.90 -1.44 4.63", "C -1.52 1.57 3.48", "H -1.53 2.28 2.64", "H -1.56 2.15 4.41", "H -2.42 0.97 3.41", "C 1.56 1.54 3.48", "H 1.62 2.11 4.41", "H 2.45 0.91 3.41", "H 1.59 2.25 2.65", "O 0.00 -0.33 1.94", "H 0.03 -1.30 2.00"], "nearest_atoms_of_the_slab": ["Al 0.00 0.00 0.00", "Ni 1.44 -2.04 -0.40", "Ni -1.44 -2.04 -0.40", "Ni -1.43 2.01 -0.38", "Ni 1.43 2.01 -0.38", "Al 0.00 -4.05 -0.18", "Al -2.86 4.02 -0.18", "Al 2.86 4.02 -0.19", "Al -2.87 -0.02 -0.20", "Al 2.87 -0.02 -0.20", "Al 0.00 4.02 -0.18"]}}, "as_the_other_functionals_relaxed_it": {"rev-vdW-DF2": {"lattice_longer_by_percent": 0.8, "bond_from_its_O_to_Al_ang": 2.0}, "vdW-DF2": {"lattice_longer_by_percent": 2.8, "bond_from_its_O_to_Al_ang": 2.06}}, "orbital_levels_from_the_vacuum_eV": {"about": "An empty level within 1.2 eV of the vacuum is left out.", "r²SCAN+rVV10": {"free_adsorbate": {"highest_filled": -6.87}}}, "runs_below": "They are those on the slab with its adsorbate, and any that ran out of memory. The references' had like inputs, and are left out with their warnings. The first steps were stopped after six on purpose, which the DFT code can call a failure.", "run_times": ["relaxations with a learned potential, and not DFT (79 atoms): 33 s on one shared H100.", "search for poses with the learned potential PET-MAD-S 1.6.0 and D3 (79 atoms): 552 s on 16 vCPUs (Intel Xeon).", "r²SCAN+rVV10 first steps from several poses in the DFT code, 3 runs (79 atoms): 340 to 1,553 s each on 8 vCPUs (Intel Xeon).", "r²SCAN+rVV10 relaxation, 4 runs (79 atoms): 40 to 684 s each on 8 vCPUs (AMD EPYC, Intel Xeon).", "r²SCAN+rVV10 single point (79 atoms): 514 s on 8 vCPUs (AMD EPYC).", "rev-vdW-DF2 relaxation (79 atoms): 254 s on 8 vCPUs (Intel Xeon).", "rev-vdW-DF2 single point (79 atoms): 59 s on 8 vCPUs (AMD EPYC).", "vdW-DF2 relaxation (79 atoms): 428 s on 8 vCPUs (AMD EPYC).", "vdW-DF2 single point (79 atoms): 103 s on 8 vCPUs (Intel Xeon)."]}